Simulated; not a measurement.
{"series": "On the (10-14) face of a dichloride of the CdCl₂ type, a metal atom takes 2 HCOO in exchange for the surface's halide", "what_changes": "the compound", "about": "These values are gathered from the members' own records, and the series may have further members that aren't given here. A pair of members is compared in the methods that have both. The methods disagree on it if two put it in opposite orders, each by more than any stated margin, and it's otherwise too close to tell if one is within that margin. Signs are counted likewise. A percentage is null where the mean size is within the margin. Agreement between methods doesn't show that they're right.", "quantities": [{"quantity": "the energy to take up the last ligand from its acid, in eV", "methods_and_checks": ["A model of a step in thermal atomic layer etching. Materials and reagents are varied systematically, so this pair needn't be a known or workable etch. Each value is the energy of its equation's right side less the left, so a large positive one is a very unfavourable step. What isn't in square brackets is a gas. Each gas is the one written molecule, though some would condense or form dimers, as those of Al and Ga do strongly. Plane-wave PAW DFT, with no zero-point terms. Learned potentials proposed the structures, r²SCAN+rVV10 converged them, and any other method is a single point on those. RPBE has no dispersion term, so can put a state that dispersion binds, as it does a large adsorbed molecule, far too high. This sort missed our check against the temperatures at which chlorosilanes and TiCl₄ begin to etch fluoride powders, which tests only an order. Over 17 cases, the energy of an atom's whole removal from one flat face in r²SCAN+rVV10 put 28 of 38 like pairs (74%) in the measured order, where the mark was 75% and chance gives 50%. Those cases rest on seven slabs, and no other ligand or sort of surface was tested. With two or more ligands on the atom, one search alone can miss a far lower form. "], "members": [{"member": "CoCl₂", "note": "[Co with 1 HCOO] + HCOOH → [Co with 2 HCOO] + HCl. With 2 HCOO, a form with a ligand on a neighbouring atom may lie lower. HSE06-D3(BJ) is less sure here.", "r²SCAN+rVV10": 0.32, "HSE06-D3(BJ)": 0.44, "rev-vdW-DF2": 0.45, "RPBE": 0.62, "ωB97M-V": 0.28}, {"member": "MgCl₂", "note": "[Mg with 1 HCOO] + HCOOH → [Mg with 2 HCOO] + HCl.", "r²SCAN+rVV10": -0.2, "HSE06-D3(BJ)": -0.08, "rev-vdW-DF2": -0.15, "RPBE": 0.15, "ωB97M-V": -0.2}, {"member": "MnCl₂", "note": "[Mn with 1 HCOO] + HCOOH → [Mn with 2 HCOO] + HCl.", "r²SCAN+rVV10": 0.11, "HSE06-D3(BJ)": 0.23, "rev-vdW-DF2": 0.17, "RPBE": 0.46, "ωB97M-V": 0.11}, {"member": "NiCl₂", "note": "[Ni with 1 HCOO] + HCOOH → [Ni with 2 HCOO] + HCl. With 2 HCOO, a form with a ligand on a neighbouring atom may lie lower.", "r²SCAN+rVV10": 0.3, "HSE06-D3(BJ)": 0.46, "rev-vdW-DF2": 0.48, "RPBE": 0.83, "ωB97M-V": 0.3}], "agreement": {"margin": 0.03, "all methods but RPBE": {"on_each_member's_sign": {"agree": 4, "disagree": 0}, "on_each_pair's_order": {"agree": 5, "disagree": 0, "too_close_to_tell": 1}}, "all methods": {"on_each_member's_sign": {"agree": 3, "disagree": 1}, "on_each_pair's_order": {"agree": 5, "disagree": 0, "too_close_to_tell": 1}}, "HSE06-D3(BJ) against r²SCAN+rVV10": {"on_each_member's_sign": {"agree": 4, "disagree": 0}, "on_each_pair's_order": {"agree": 5, "disagree": 0, "too_close_to_tell": 1}, "mean_difference": 0.13, "mean_absolute_difference_as_percent_of_the_mean_size": 55.9, "mean_absolute_difference_in_changes_between_members_as_percent_of_their_mean_size": 6.9}, "rev-vdW-DF2 against r²SCAN+rVV10": {"on_each_member's_sign": {"agree": 4, "disagree": 0}, "on_each_pair's_order": {"agree": 5, "disagree": 0, "too_close_to_tell": 1}, "mean_difference": 0.105, "mean_absolute_difference_as_percent_of_the_mean_size": 45.2, "mean_absolute_difference_in_changes_between_members_as_percent_of_their_mean_size": 26.3}, "ωB97M-V against r²SCAN+rVV10": {"on_each_member's_sign": {"agree": 4, "disagree": 0}, "on_each_pair's_order": {"agree": 5, "disagree": 0, "too_close_to_tell": 1}, "mean_difference": -0.01, "mean_absolute_difference_as_percent_of_the_mean_size": 4.3, "mean_absolute_difference_in_changes_between_members_as_percent_of_their_mean_size": 6.9}, "RPBE against r²SCAN+rVV10": {"on_each_member's_sign": {"agree": 3, "disagree": 1}, "on_each_pair's_order": {"agree": 5, "disagree": 0, "too_close_to_tell": 1}, "mean_difference": 0.383, "mean_absolute_difference_as_percent_of_the_mean_size": 164.5, "mean_absolute_difference_in_changes_between_members_as_percent_of_their_mean_size": 39.4}}}, {"quantity": "the energy for the atom to leave with its ligands, in eV", "methods_and_checks": ["A model of a step in thermal atomic layer etching. Materials and reagents are varied systematically, so this pair needn't be a known or workable etch. Each value is the energy of its equation's right side less the left, so a large positive one is a very unfavourable step. What isn't in square brackets is a gas. Each gas is the one written molecule, though some would condense or form dimers, as those of Al and Ga do strongly. Plane-wave PAW DFT, with no zero-point terms. Learned potentials proposed the structures, r²SCAN+rVV10 converged them, and any other method is a single point on those. RPBE has no dispersion term, so can put a state that dispersion binds, as it does a large adsorbed molecule, far too high. This sort missed our check against the temperatures at which chlorosilanes and TiCl₄ begin to etch fluoride powders, which tests only an order. Over 17 cases, the energy of an atom's whole removal from one flat face in r²SCAN+rVV10 put 28 of 38 like pairs (74%) in the measured order, where the mark was 75% and chance gives 50%. Those cases rest on seven slabs, and no other ligand or sort of surface was tested. With two or more ligands on the atom, one search alone can miss a far lower form. "], "members": [{"member": "CoCl₂", "note": "[Co with 2 HCOO] → [vacancy] + Co(HCOO)₂. With 2 HCOO, a form with a ligand on a neighbouring atom may lie lower. HSE06-D3(BJ) and RPBE are less sure here.", "r²SCAN+rVV10": 2.75, "HSE06-D3(BJ)": 2.69, "rev-vdW-DF2": 2.0, "RPBE": 0.43, "ωB97M-V": 2.93}, {"member": "MgCl₂", "note": "[Mg with 2 HCOO] → [vacancy] + Mg(HCOO)₂.", "r²SCAN+rVV10": 3.28, "HSE06-D3(BJ)": 3.25, "rev-vdW-DF2": 2.9, "RPBE": 1.43, "ωB97M-V": 3.34}, {"member": "MnCl₂", "note": "[Mn with 2 HCOO] → [vacancy] + Mn(HCOO)₂.", "r²SCAN+rVV10": 2.95, "HSE06-D3(BJ)": 2.98, "rev-vdW-DF2": 2.4, "RPBE": 0.79, "ωB97M-V": 3.13}, {"member": "NiCl₂", "note": "[Ni with 2 HCOO] → [vacancy] + Ni(HCOO)₂. With 2 HCOO, a form with a ligand on a neighbouring atom may lie lower. In r²SCAN+rVV10 another spin of Ni(HCOO)₂ lies within 0.3 eV, which the other methods didn't calculate and may prefer.", "r²SCAN+rVV10": 3.09, "HSE06-D3(BJ)": 2.78, "rev-vdW-DF2": 2.45, "RPBE": 0.74, "ωB97M-V": 3.12}], "agreement": {"margin": 0.03, "all methods but RPBE": {"on_each_member's_sign": {"agree": 4, "disagree": 0}, "on_each_pair's_order": {"agree": 5, "disagree": 1}}, "all methods": {"on_each_member's_sign": {"agree": 4, "disagree": 0}, "on_each_pair's_order": {"agree": 5, "disagree": 1}}, "HSE06-D3(BJ) against r²SCAN+rVV10": {"on_each_member's_sign": {"agree": 4, "disagree": 0}, "on_each_pair's_order": {"agree": 5, "disagree": 1}, "mean_difference": -0.0925, "mean_absolute_difference_as_percent_of_the_mean_size": 3.6, "mean_absolute_difference_in_changes_between_members_as_percent_of_their_mean_size": 60.7}, "rev-vdW-DF2 against r²SCAN+rVV10": {"on_each_member's_sign": {"agree": 4, "disagree": 0}, "on_each_pair's_order": {"agree": 6, "disagree": 0}, "mean_difference": -0.58, "mean_absolute_difference_as_percent_of_the_mean_size": 19.2, "mean_absolute_difference_in_changes_between_members_as_percent_of_their_mean_size": 69.4}, "ωB97M-V against r²SCAN+rVV10": {"on_each_member's_sign": {"agree": 4, "disagree": 0}, "on_each_pair's_order": {"agree": 5, "disagree": 0, "too_close_to_tell": 1}, "mean_difference": 0.113, "mean_absolute_difference_as_percent_of_the_mean_size": 3.7, "mean_absolute_difference_in_changes_between_members_as_percent_of_their_mean_size": 32.9}, "RPBE against r²SCAN+rVV10": {"on_each_member's_sign": {"agree": 4, "disagree": 0}, "on_each_pair's_order": {"agree": 5, "disagree": 1}, "mean_difference": -2.17, "mean_absolute_difference_as_percent_of_the_mean_size": 71.9, "mean_absolute_difference_in_changes_between_members_as_percent_of_their_mean_size": 96.0}}}, {"quantity": "the energy of the whole removal from this site, in eV", "methods_and_checks": ["A model of a step in thermal atomic layer etching. Materials and reagents are varied systematically, so this pair needn't be a known or workable etch. Each value is the energy of its equation's right side less the left, so a large positive one is a very unfavourable step. What isn't in square brackets is a gas. Each gas is the one written molecule, though some would condense or form dimers, as those of Al and Ga do strongly. Plane-wave PAW DFT, with no zero-point terms. Learned potentials proposed the structures, r²SCAN+rVV10 converged them, and any other method is a single point on those. RPBE has no dispersion term, so can put a state that dispersion binds, as it does a large adsorbed molecule, far too high. This sort missed our check against the temperatures at which chlorosilanes and TiCl₄ begin to etch fluoride powders, which tests only an order. Over 17 cases, the energy of an atom's whole removal from one flat face in r²SCAN+rVV10 put 28 of 38 like pairs (74%) in the measured order, where the mark was 75% and chance gives 50%. Those cases rest on seven slabs, and no other ligand or sort of surface was tested. With two or more ligands on the atom, one search alone can miss a far lower form. "], "members": [{"member": "CoCl₂", "note": "[surface] + 2 HCOOH → [vacancy] + Co(HCOO)₂ + 2 HCl. HSE06-D3(BJ) and RPBE are less sure here.", "r²SCAN+rVV10": 3.21, "HSE06-D3(BJ)": 3.44, "rev-vdW-DF2": 2.67, "RPBE": 1.6, "ωB97M-V": 3.4}, {"member": "MgCl₂", "note": "[surface] + 2 HCOOH → [vacancy] + Mg(HCOO)₂ + 2 HCl.", "r²SCAN+rVV10": 2.91, "HSE06-D3(BJ)": 3.11, "rev-vdW-DF2": 2.62, "RPBE": 1.71, "ωB97M-V": 2.96}, {"member": "MnCl₂", "note": "[surface] + 2 HCOOH → [vacancy] + Mn(HCOO)₂ + 2 HCl.", "r²SCAN+rVV10": 3.17, "HSE06-D3(BJ)": 3.46, "rev-vdW-DF2": 2.74, "RPBE": 1.7, "ωB97M-V": 3.38}, {"member": "NiCl₂", "note": "[surface] + 2 HCOOH → [vacancy] + Ni(HCOO)₂ + 2 HCl. In r²SCAN+rVV10 another spin of Ni(HCOO)₂ lies within 0.3 eV, which the other methods didn't calculate and may prefer.", "r²SCAN+rVV10": 3.76, "HSE06-D3(BJ)": 3.75, "rev-vdW-DF2": 3.42, "RPBE": 2.2, "ωB97M-V": 3.78}], "agreement": {"margin": 0.03, "all methods but RPBE": {"on_each_member's_sign": {"agree": 4, "disagree": 0}, "on_each_pair's_order": {"agree": 5, "disagree": 1}}, "all methods": {"on_each_member's_sign": {"agree": 4, "disagree": 0}, "on_each_pair's_order": {"agree": 3, "disagree": 2, "too_close_to_tell": 1}}, "HSE06-D3(BJ) against r²SCAN+rVV10": {"on_each_member's_sign": {"agree": 4, "disagree": 0}, "on_each_pair's_order": {"agree": 5, "disagree": 0, "too_close_to_tell": 1}, "mean_difference": 0.177, "mean_absolute_difference_as_percent_of_the_mean_size": 5.6, "mean_absolute_difference_in_changes_between_members_as_percent_of_their_mean_size": 35.9}, "rev-vdW-DF2 against r²SCAN+rVV10": {"on_each_member's_sign": {"agree": 4, "disagree": 0}, "on_each_pair's_order": {"agree": 5, "disagree": 1}, "mean_difference": -0.4, "mean_absolute_difference_as_percent_of_the_mean_size": 12.3, "mean_absolute_difference_in_changes_between_members_as_percent_of_their_mean_size": 32.4}, "ωB97M-V against r²SCAN+rVV10": {"on_each_member's_sign": {"agree": 4, "disagree": 0}, "on_each_pair's_order": {"agree": 5, "disagree": 0, "too_close_to_tell": 1}, "mean_difference": 0.117, "mean_absolute_difference_as_percent_of_the_mean_size": 3.6, "mean_absolute_difference_in_changes_between_members_as_percent_of_their_mean_size": 27.4}, "RPBE against r²SCAN+rVV10": {"on_each_member's_sign": {"agree": 4, "disagree": 0}, "on_each_pair's_order": {"agree": 3, "disagree": 2, "too_close_to_tell": 1}, "mean_difference": -1.46, "mean_absolute_difference_as_percent_of_the_mean_size": 44.8, "mean_absolute_difference_in_changes_between_members_as_percent_of_their_mean_size": 51.0}}}, {"quantity": "the energy of the whole removal from the bulk crystal, in eV", "methods_and_checks": ["A model of a step in thermal atomic layer etching. Materials and reagents are varied systematically, so this pair needn't be a known or workable etch. Each value is the energy of its equation's right side less the left, so a large positive one is a very unfavourable step. What isn't in square brackets is a gas. Each gas is the one written molecule, though some would condense or form dimers, as those of Al and Ga do strongly. Plane-wave PAW DFT, with no zero-point terms. Learned potentials proposed the structures, r²SCAN+rVV10 converged them, and any other method is a single point on those. RPBE has no dispersion term, so can put a state that dispersion binds, as it does a large adsorbed molecule, far too high. This sort missed our check against the temperatures at which chlorosilanes and TiCl₄ begin to etch fluoride powders, which tests only an order. Over 17 cases, the energy of an atom's whole removal from one flat face in r²SCAN+rVV10 put 28 of 38 like pairs (74%) in the measured order, where the mark was 75% and chance gives 50%. Those cases rest on seven slabs, and no other ligand or sort of surface was tested. With two or more ligands on the atom, one search alone can miss a far lower form. "], "members": [{"member": "CoCl₂", "note": "[Co's share of the crystal] + 2 HCOOH → Co(HCOO)₂ + 2 HCl. RPBE is less sure here.", "r²SCAN+rVV10": 2.67, "HSE06-D3(BJ)": 2.76, "rev-vdW-DF2": 2.44, "RPBE": 1.49, "ωB97M-V": 2.67}, {"member": "MgCl₂", "note": "[Mg's share of the crystal] + 2 HCOOH → Mg(HCOO)₂ + 2 HCl.", "r²SCAN+rVV10": 2.23, "HSE06-D3(BJ)": 2.41, "rev-vdW-DF2": 1.97, "RPBE": 1.25, "ωB97M-V": 2.27}, {"member": "MnCl₂", "note": "[Mn's share of the crystal] + 2 HCOOH → Mn(HCOO)₂ + 2 HCl.", "r²SCAN+rVV10": 2.66, "HSE06-D3(BJ)": 2.86, "rev-vdW-DF2": 2.33, "RPBE": 1.49, "ωB97M-V": 2.76}, {"member": "NiCl₂", "note": "[Ni's share of the crystal] + 2 HCOOH → Ni(HCOO)₂ + 2 HCl. In r²SCAN+rVV10 another spin of Ni(HCOO)₂ lies within 0.3 eV, which the other methods didn't calculate and may prefer.", "r²SCAN+rVV10": 2.95, "HSE06-D3(BJ)": 3.01, "rev-vdW-DF2": 2.71, "RPBE": 1.7, "ωB97M-V": 2.94}], "agreement": {"margin": 0.03, "all methods but RPBE": {"on_each_member's_sign": {"agree": 4, "disagree": 0}, "on_each_pair's_order": {"agree": 5, "disagree": 1}}, "all methods": {"on_each_member's_sign": {"agree": 4, "disagree": 0}, "on_each_pair's_order": {"agree": 5, "disagree": 1}}, "HSE06-D3(BJ) against r²SCAN+rVV10": {"on_each_member's_sign": {"agree": 4, "disagree": 0}, "on_each_pair's_order": {"agree": 5, "disagree": 0, "too_close_to_tell": 1}, "mean_difference": 0.132, "mean_absolute_difference_as_percent_of_the_mean_size": 5.0, "mean_absolute_difference_in_changes_between_members_as_percent_of_their_mean_size": 23.5}, "rev-vdW-DF2 against r²SCAN+rVV10": {"on_each_member's_sign": {"agree": 4, "disagree": 0}, "on_each_pair's_order": {"agree": 5, "disagree": 0, "too_close_to_tell": 1}, "mean_difference": -0.265, "mean_absolute_difference_as_percent_of_the_mean_size": 10.1, "mean_absolute_difference_in_changes_between_members_as_percent_of_their_mean_size": 14.7}, "ωB97M-V against r²SCAN+rVV10": {"on_each_member's_sign": {"agree": 4, "disagree": 0}, "on_each_pair's_order": {"agree": 5, "disagree": 0, "too_close_to_tell": 1}, "mean_difference": 0.0325, "mean_absolute_difference_as_percent_of_the_mean_size": 1.4, "mean_absolute_difference_in_changes_between_members_as_percent_of_their_mean_size": 17.1}, "RPBE against r²SCAN+rVV10": {"on_each_member's_sign": {"agree": 4, "disagree": 0}, "on_each_pair's_order": {"agree": 5, "disagree": 0, "too_close_to_tell": 1}, "mean_difference": -1.15, "mean_absolute_difference_as_percent_of_the_mean_size": 43.6, "mean_absolute_difference_in_changes_between_members_as_percent_of_their_mean_size": 37.8}}}]}